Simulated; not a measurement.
{"formula": "K2Cd3F8", "space_group": "C2/m", "property": "relaxed structure and formation energy", "method": {"name": "r²SCAN", "program": "dft", "known_error": "On oxides and halides in our tests, it missed measured formation enthalpies by 0.07 eV per atom and volumes by 1% on average. Its competing phases and elements may have used any of our builds. Put on one zero, their energies agreed within 0.13 meV per atom in nine of ten, but about one magnetic run in fifty ended in another state."}, "notes": ["A learned potential took the relaxation's first steps, and DFT finished it. No distortion of lower symmetry was looked for, except any that an order of spins or orbitals brings, so the crystal may be unstable against one.", "The hull is built from a list of measured and predicted phases of these elements, in the same method. Most of those were relaxed by a learned potential and then loosely by DFT, which in a few left the potential's cell as it was.", "A label such as Cd1 counts that element's sites, in the structure's order.", "The formation energy is relative to bcc K, hcp Cd and F₂ molecules.", "Our list of phases has no other structure of this formula, so none was compared.", "The gap of a halide in r²SCAN is typically 25 to 35% too narrow, by our tests."], "values": {"formation_energy_eV_per_atom": -2.617, "energy_above_hull_meV_per_atom": 41, "cohesive_energy_eV_per_atom": 3.54, "band_gap_eV": 4.47, "gap_is_direct": false, "least_direct_gap_eV": 4.61, "density_g_per_cm3": 3.99, "volume_Å3_per_atom": 18.18, "magnetic_order": "none", "dimensions_of_bonding": 3, "is_polar": false, "nearest_neighbours_Å": {"Cd–F": 2.21, "K–F": 2.6}, "neighbours": {"K": "6 F at 2.60 to 2.74 Å [distorted KF₆ trigonal prism]", "Cd1": "6 F (4 at 2.22 and 2 at 2.28 Å) [CdF₆ octahedron, angles 81 to 99°]", "Cd2": "6 F (2 at 2.21, 2 at 2.22 and 2 at 2.31 Å) [CdF₆ octahedron, angles 78 to 101°]", "F1": "3 Cd (1 at 2.28 and 2 at 2.31 Å) and 1 K at 2.73 Å", "F2": "2 Cd at 2.21 Å (99° apart) and 1 K at 2.60 Å", "F3": "2 Cd at 2.22 Å (101° apart) and 2 K at 2.61 and 2.74 Å"}, "shortest_distances_of_other_pairs_Å": {"Cd–Cd": 3.35, "K–Cd": 3.8}, "lowest_mixture_of_other_formulas": [{"formula": "KCdF3", "space_group": "Pnma", "share_of_atoms": 0.769, "formation_energy_eV_per_atom": -2.707, "structure_is_from": "the Materials Project"}, {"formula": "CdF2", "space_group": "Fm-3m", "share_of_atoms": 0.231, "formation_energy_eV_per_atom": -2.495, "structure_is_from": "the Materials Project"}], "energy_above_that_mixture_meV_per_atom": 41}, "structure": {"cell": {"a": 12.479, "b": 6.945, "c": 5.831, "beta": 110.7}, "sites": [["K", "4i", 0.2792, 0, 0.8418], ["Cd", "2a", 0, 0, 0], ["Cd", "4h", 0, 0.259, 0.5], ["F", "4i", 0.0954, 0, 0.4132], ["F", "4i", 0.3947, 0, 0.5481], ["F", "8j", 0.1047, 0.2156, 0.8922]], "relaxed_in": "r²SCAN", "before_relaxation": {"source": "a calculated one from the Alexandria database", "space_group": "C2/m", "cell": {"a": 12.67, "b": 7.055, "c": 5.947, "beta": 110.73}, "sites": [["K", "4i", 0.2805, 0, 0.8398], ["Cd", "2a", 0, 0, 0], ["Cd", "4h", 0, 0.2595, 0.5], ["F", "4i", 0.0957, 0, 0.4131], ["F", "4i", 0.3945, 0, 0.548], ["F", "8j", 0.1042, 0.2157, 0.8922]]}}, "notes_on_the_results": {"notes": ["Through its 6 F, each Cd shares edges with 4 Cd. That count leaves out K.", "The relaxed crystal is itself among the listed phases, one from Alexandria.", "No moments survive from a start with parallel spins.", "The band gap is indirect, from the zone-boundary point k = (0, 0, 0.5) to Γ. The least direct gap lies at Γ. Here k is in the reciprocal axes of the conventional cell."]}, "run_times": {"relaxation_and_ground_state": ["The learned potential PET-MAD, first guess at the structure, which DFT may not use (13 atoms): 19 s on 4 vCPUs (AMD EPYC).", "r²SCAN single point, 2 runs (13 atoms): 27 s (48 k-points, spin-polarised) and 39 s (189 k-points) on 4 vCPUs (Intel Xeon).", "r²SCAN relaxation (13 atoms, 48 k-points, 5 steps): 6 s on 16 vCPUs (AMD EPYC).", "r²SCAN single point with band energies (13 atoms, 48 k-points, bands at 84 k-points): 8 s on 16 vCPUs (Intel Xeon).", "r²SCAN single point with band energies (13 atoms, 48 k-points, bands at 10 k-points): 14 s on 4 vCPUs (Intel Xeon).", "Together these used 10 vCPU-minutes."]}}